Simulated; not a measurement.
{"formula": "CdSe", "space_group": "P6_3mc", "property": "a first look at the phonon spectrum and its stability", "method": {"name": "harmonic phonons in a learned potential, starting from the crystal as relaxed in r²SCAN+rVV10", "program": "the learned potential PET-MAD", "settings": {"potential": "PET-MAD"}, "run_in": "PET-MAD", "by_quantity": ["standard entropy: PET-MAD, harmonic, on a structure that the potential relaxed and DFT didn't, at 298 K", "heat capacity: PET-MAD, harmonic, at constant volume, on a structure that the potential relaxed and DFT didn't, at 298 K", "highest phonon at Γ without LO–TO splitting: PET-MAD, harmonic, on a structure that the potential relaxed and DFT didn't"], "in_general": "The potential, and not DFT, relaxes the crystal. Force constants come from moving each atom in a supercell. A potential has no electric fields or spins, so the LO–TO splitting is missing. In PET-MAD, 14 of 217 non-magnetic crystals known at room temperature have imaginary modes, and nine in ten of the stable ones' entropies lie within 8% of measured ones (CRC Handbook; Robie and Hemingway, 1995). The potential gives the forces, and no DFT is run. Our own scripts relax the crystal, and find the force constants and frequencies at the calculated wavevectors. phonopy interpolates, and the scripts sum over its modes."}, "notes": ["Harmonic phonons in the learned potential PET-MAD, which learned r²SCAN, from moving each atom in a supercell at least 17 Å across. The potential itself relaxed the crystal, to 28.84 Å³ per atom, and every value here is for that structure, which DFT didn't relax. The potential has no electric fields, so a polar insulator's LO–TO splitting is missing, and the top of its spectrum may be too low.", "Dispersion: every mode's frequency in cm⁻¹ along three lines from Γ, in the reciprocal axes of the conventional cell, up to the wave that doubles the primitive cell. A point with * is interpolated."], "values": {"has_no_imaginary_phonon_by_a_learned_potential": true, "lowest_optical_phonon_at_Γ_(negative_if_imaginary)_by_a_learned_potential_in_cm⁻¹": 39, "highest_phonon_at_Γ_without_the_LO_shift_by_a_learned_potential_in_cm⁻¹": 184, "lowest_phonon_among_the_waves_that_double_the_cell_(negative_if_imaginary)_by_a_learned_potential_in_cm⁻¹": 31, "most_imaginary_phonon_(negative_or_0_if_there_is_none)_by_a_learned_potential_in_cm⁻¹": 0, "top_of_the_phonon_spectrum_by_a_learned_potential_in_cm⁻¹": 204, "mean_phonon_frequency_by_a_learned_potential_in_cm⁻¹": 122, "ratio_of_the_lowest_phonon_gap's_upper_edge_to_its_lower_(1_if_there_is_no_gap)_by_a_learned_potential": 1.22, "zero-point_energy_by_a_learned_potential_in_meV_per_atom": 22.6, "vibrational_entropy_at_298_K_by_a_learned_potential_in_J/(K·mol_of_atoms)": 43.0, "harmonic_heat_capacity_at_298_K_by_a_learned_potential_in_J/(K·mol_of_atoms)": 24.1}, "structure": {"cell": {"a": 4.317, "c": 7.041}, "sites": [["Cd", "2b", "1/3", "2/3", 0], ["Se", "2b", "1/3", "2/3", 0.3759]], "relaxed_in": "r²SCAN+rVV10", "starting_structure": "a measured one from the Crystallography Open Database"}, "notes_on_the_results": {"notes": ["Stability: no mode is imaginary at the wavevectors that were calculated, and the interpolation finds none between them, though it can miss a weak instability to a uniform strain.", "At Γ the optical modes are at 39 (×2), 123, 160, 166 (×2), 169 (×2) and 184 cm⁻¹. The whole spectrum's top is 204 cm⁻¹.", "On the zone's boundary, where a wave doubles the cell, the lowest mode at each point is 31 cm⁻¹ at A, 38 cm⁻¹ at M and 40 cm⁻¹ at L. The softest has 62% of its kinetic energy on Cd and 38% on Se, and moves the atoms mostly perpendicular to c.", "Branches, with each element's share of their kinetic energy: 6 from 0 to 132 cm⁻¹ (74% Cd, 26% Se); 6 from 160 to 204 cm⁻¹ (74% Se, 26% Cd). The gap between them is 28 cm⁻¹ wide, and the frequency of its upper edge is 1.22 times that of its lower edge.", "The mean frequency is 122 cm⁻¹. By element it is 98 for Cd and 145 for Se. At 298 K the root-mean-square displacement along one axis, averaged over all directions, is 0.140 Å for Cd and 0.122 Å for Se.", "The zero-point energy is 22.6 meV per atom, and the vibrational free energy, with it, is −53 meV per atom at 298 K, −217 at 600 K and −495 at 1000 K. At 298 K the entropy is 43.0 and the heat capacity at constant volume 24.1 J/(K·mol of atoms), which is 97% of 3R. These leave out anharmonicity, thermal expansion and any part of the electrons or spins.", "Along (ζ, 0, 0), ζ = 0: 0 (×3), 39 (×2), 123, 160, 166 (×2), 169 (×2), 184; ζ = 1/8*: 16, 17, 40, 40, 50, 120, 160, 167, 170, 171, 179, 184; ζ = 1/4: 30, 33, 46, 58, 76, 122, 163, 168, 170, 173, 186, 196; ζ = 3/8*: 37, 45, 49, 56, 102, 129, 167, 167, 169, 176, 186, 194; ζ = 1/2: 38, 47, 50, 55, 114, 132, 166, 169, 171, 177, 183, 189.", "Along (ζ, ζ, 0), ζ = 0: as above; ζ = 1/6*: 36, 40, 53, 59, 82, 123, 164, 167, 174, 175, 186, 194; ζ = 1/4: 48, 51, 56, 58, 106, 126, 162, 167, 178 (×2), 184, 189; ζ = 1/3*: 50, 54, 54 (×2), 119 (×2), 165 (×2), 179 (×2), 181, 190; ζ = 1/2: 38, 47, 50, 55, 114, 132, 166, 169, 171, 177, 183, 189.", "Along (0, 0, ζ), ζ = 0: as above; ζ = 1/8*: 9 (×2), 23, 39 (×2), 119, 166 (×2), 169 (×2), 175, 186; ζ = 1/4: 18 (×2), 38 (×2), 43, 111, 167 (×2), 168 (×2), 187, 198; ζ = 3/8*: 25 (×2), 35 (×2), 61, 100, 167 (×2), 168 (×2), 186, 204; ζ = 1/2: 31 (×4), 82 (×2), 167 (×4), 193 (×2)."]}, "run_times": {"this_calculation": ["The learned potential PET-MAD, relaxation, and finite-displacement phonons in a supercell (256 atoms, 24 displacements): 32 s on 4 vCPUs (AMD EPYC).", "phonopy, phonon spectrum and thermal properties from given force constants (4 atoms): 2 s on 4 vCPUs (AMD EPYC).", "phonopy, phonon dispersion from given force constants (4 atoms): 1 s on 4 vCPUs (AMD EPYC).", "Together these used 2.3 vCPU-minutes."]}}